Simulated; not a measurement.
{"formula": "Sr6N2Te3", "space_group": "I4/mmm", "property": "Seebeck coefficient against doping and temperature", "of": {"carriers": "electrons"}, "method": {"name": "Boltzmann equation at a constant relaxation time, on HSE06's bands with spin–orbit coupling, as our own script fitted them to its levels and r²SCAN's", "program": "The DFT code and BoltzTraP2 26.3.1", "known_error": "In our only tests with gaps over 1 eV in r²SCAN, on three oxides and TiCoSb, whose gaps reach 2.2 eV, it fell short of all 14 measured coefficients, typically by a third. Our checks add no k-points between the lines that a note describes, so a value can occasionally be off by several times what they show, above all where many bands cross near an edge, as in a supercell."}, "notes": ["Each mass is that of one parabolic band with as many electrons and the same conductivity or Seebeck coefficient.", "While one sign of carrier conducts, the coefficient depends on how the relaxation time changes with energy, and not on its length. The second set of values has scattering in proportion to the density of states, which in doped crystals missed measurements by more, nearly always falling short, and sometimes had the wrong sign.", "The highest power factor is sought among the dopings of 10¹⁷ to 10²¹ per cm³ that give the coefficient the carriers' own sign, and leave the Fermi level within 0.5 eV of the gap.", "Doping only moves the Fermi level in the static crystal's bands, which is crude at 10²¹ per cm³. Phonon drag and polarons are left out, and whether the crystal can be so doped or so heated isn't calculated.", "The remaining notes are on the crystal's structure and ground state.", "Without spin–orbit coupling, a narrow gap in r²SCAN+rVV10 of a compound of Sb, Te, Hg or Tl can be too wide as well as too narrow."], "caution": "Some of these results are doubtful; see the notes after them.", "values": {"net_doping_per_cm3": [1e+18, 1e+19, 1e+20, 1e+21], "seebeck_coefficient_microvolt_per_K": {"300 K": [-497, -304, -139, -23], "600 K": [-596, -398, -208, -48], "900 K": [-641, -443, -248, -74]}, "seebeck_coefficient_with_scattering_by_density_of_states_microvolt_per_K": {"300 K": [-412, -224, -98, -15], "600 K": [-539, -344, -171, -33], "900 K": [-601, -404, -216, -52]}, "seebeck_coefficient_by_axis_microvolt_per_K": {"a": {"300 K": [-515, -321, -147, -23], "600 K": [-606, -408, -215, -49], "900 K": [-648, -449, -253, -74]}, "c": {"300 K": [-422, -228, -69, 21], "600 K": [-508, -311, -124, 9], "900 K": [-553, -355, -161, -36]}}, "conductivity_over_relaxation_time_1e18_per_ohm_m_s": {"300 K": [0.034, 0.34, 3.2, 29], "600 K": [0.032, 0.32, 3.2, 28], "900 K": [0.031, 0.31, 3.1, 28]}, "conductivity_over_relaxation_time_by_axis_1e18_per_ohm_m_s": {"a": {"300 K": [0.041, 0.42, 4.3, 42], "600 K": [0.043, 0.44, 4.4, 42], "900 K": [0.044, 0.44, 4.4, 41]}, "c": {"300 K": [0.02, 0.19, 0.99, 1.3], "600 K": [0.0099, 0.095, 0.7, 1.3], "900 K": [0.0063, 0.062, 0.51, 1.4]}}, "undoped_seebeck_coefficient_microvolt_per_K": {"900 K": -363}, "undoped_seebeck_coefficient_with_scattering_by_density_of_states_microvolt_per_K": {"900 K": -785}, "undoped_seebeck_coefficient_by_axis_microvolt_per_K": {"a": {"900 K": -380}, "c": {"900 K": -157}}, "undoped_conductivity_over_relaxation_time_1e18_per_ohm_m_s": {"900 K": 0.00048}, "undoped_conductivity_over_relaxation_time_by_axis_1e18_per_ohm_m_s": {"a": {"900 K": 0.00067}, "c": {"900 K": 0.00011}}, "undoped_carriers_of_each_sign_per_cm3": {"900 K": 1.1e+16}, "fermi_level_above_the_conduction_band_bottom_eV": {"300 K": [-0.08, -0.01, 0.07, 0.34], "600 K": [-0.22, -0.1, 0.04, 0.34], "900 K": [-0.38, -0.2, -0.01, 0.33]}, "conductivity_mass_in_electron_masses": {"300 K": [0.82, 0.83, 0.88, 0.98], "600 K": [0.87, 0.87, 0.89, 1.0], "900 K": [0.9, 0.9, 0.91, 1.0]}, "seebeck_mass_in_electron_masses": {"300 K": [1.0, 1.1, 1.2, 0.76], "600 K": [1.1, 1.1, 1.1, 0.81], "900 K": [1.0, 1.0, 1.0, 0.85]}, "highest_power_factor_over_relaxation_time_1e10_W_per_m_K2_s": {"300 K": 6.3, "600 K": 15, "900 K": 23}, "doping_at_that_power_factor_per_cm3": {"300 K": 1e+20, "600 K": 2e+20, "900 K": 3e+20}, "seebeck_coefficient_at_that_power_factor_microvolt_per_K": {"300 K": -123, "600 K": -154, "900 K": -163}, "gap_of_these_bands_eV": 1.59}, "structure": {"cell": {"a": 5.017, "c": 26.652}, "sites": [["Sr", "4e", 0, 0, 0.3079], ["Sr", "8g", 0, 0.5, 0.0852], ["N", "4e", 0, 0, 0.3957], ["Te", "2a", 0, 0, 0], ["Te", "4e", 0, 0, 0.179]], "relaxed_in": "r²SCAN+rVV10", "starting_structure": "a calculated one from the Alexandria database"}, "ground_state": {"method": "r²SCAN+rVV10", "program": "dft", "energy_above_hull_meV_per_atom": 70, "magnetic_order": "none"}, "notes_on_the_results": {"notes": ["The bands are r²SCAN's, corrected by a fit to HSE06's own levels at 36 k-points. Near the edges the fit misses a point that is left out of it by about 3 meV, on average.", "The bands have a gap of 1.59 eV, against a gap of 1.07 eV in r²SCAN with spin–orbit coupling.", "The sums count the calculated bands' states within 1.2 eV of the band edges, with BoltzTraP2's limit on the Fermi function's argument (fd._FD_XMAX) set to 60. For the second set, our script finds the mean squared velocity at each energy in bins of 0.005 meV, on up to eight randomly shifted k-meshes.", "BoltzTraP2 interpolated the bands from 286 k-points that symmetry leaves distinct, and misses further points near the edges by about 1 meV. The crystal's lattice planes lie up to 13.3 Å apart, so each k-point near a band edge was put on a line of 16 across the zone, at right angles to those planes. As a check, the sums were repeated with lines of half as many, and with a Fourier series that is smoother from one line to the next, each time with other random shifts. That changes the given tables of Seebeck coefficients and conductivities by 3% or less, with a coefficient's size taken as at least 86 μV/K and at most 500.", "The undoped values hang on the gap, and the coefficient above all on the assumption that electrons and holes have the same relaxation time. At 900 K they hold only for a perfect crystal, since a real one's defects can outnumber so few carriers. At 300 and 600 K so few carriers cross the gap that they aren't given.", "The values without an axis are for grains of all orientations side by side. It can conduct under 5% as well along c as it does at best, so the coefficient there is of little use.", "The remaining notes are on the crystal's structure and ground state.", "The crystal lies 70 meV per atom above another structure of this formula, one built by analogy with a form of Ca₆N₂Te₃, in space group R-3c."]}, "run_times": {"this_property": ["r²SCAN single point, 2 runs (11 atoms): 7 s (25 k-points) and 11 s (128 k-points) on 4 vCPUs (AMD EPYC).", "r²SCAN single point with band energies, 2 runs (11 atoms, 25 k-points): 9 s (bands at 10 k-points) and 10 s (bands at 31 k-points) on 4 vCPUs (AMD EPYC).", "r²SCAN+SOC single point with band energies, 4 runs (11 atoms, 25 k-points): from 8 s (bands at 6 k-points) to 35 s (bands at 75 k-points) on 16 vCPUs (AMD EPYC), summing to 69 s.", "Gaussian-process model of a hybrid's correction to the bands, 3 runs: 1 to 2 s each on 4 vCPUs (AMD EPYC), summing to 4 s.", "HSE06+SOC single point with band energies, 3 runs (11 atoms, 25 k-points, light settings): from 56 s to 72 s (both of those: bands at 9 k-points) on 32 vCPUs (AMD EPYC), summing to 3.1 min.", "r²SCAN+SOC single point with band energies, 2 runs (11 atoms, 25 k-points, bands at 108 k-points): 53 to 55 s each on 16 vCPUs (Intel Xeon).", "BoltzTraP2, band interpolation and Boltzmann transport, 3 runs (11 atoms, 10 bands): from 8 s (157 irreducible k-points) to 13 s (286 irreducible k-points) on 4 vCPUs (AMD EPYC), summing to 29 s.", "Together these used 2.5 vCPU-hours."]}}